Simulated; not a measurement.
{"series": "The ions of Zr(NH2)ₙ, in the gas", "what_changes": "the number of NH2 ligands, n", "about": "These values are gathered from the members' own records, and the series may have further members that aren't given here. A pair of members is compared in the methods that have both. The methods disagree on it if two put it in opposite orders, each by more than any stated margin, and it's otherwise too close to tell if one is within that margin. Signs are counted likewise. A percentage is null where the mean size is within the margin. Agreement between methods doesn't show that they're right.", "quantities": [{"quantity": "the vertical ionisation energy, in eV", "methods_and_checks": ["Single points in PySCF, in a triple-zeta basis with diffuse functions (quadruple zeta for CCSD(T)), on ωB97X-D3(BJ) structures, with a shared spin–orbit shift and, unless the value is vertical, zero-point energy. A member may never have been made. The check that follows covers only the members that are marked as within it. On 24 measured vertical ionisation energies of transition metals' compounds (d⁰ and d¹⁰ halides and oxides, metallocenes and two carbonyls), ωB97M-V is off by a mean of 0.22 eV (2.3%), which passes the limit of 5% that was set beforehand, as do its trends."], "members": [{"member": "Zr(NH2)", "note": "The methods disagree on the spin of Zr(NH2): the quartet is lower in PBE0-D3(BJ) and r²SCAN-D4, by up to 0.06 eV. The relaxed Zr(NH2) is taken as the doublet in every method. In the reference determinant of B2GP-PLYP-D3(BJ), Zr(NH2) is a mixture of spins (⟨S²⟩ is 0.93, against 0.75 for a pure doublet), which makes B2GP-PLYP-D3(BJ) less sure.", "ωB97M-V": 6.08, "PBE0-D3(BJ)": 5.91, "r²SCAN-D4": 5.89, "B2GP-PLYP-D3(BJ)": 6.02, "CCSD(T)": 6.24}, {"member": "Zr(NH2)2", "note": "The methods disagree on the spin of Zr(NH2)2: the triplet is lower in PBE0-D3(BJ) and r²SCAN-D4, by up to 0.05 eV. The relaxed Zr(NH2)2 is taken as the singlet in every method. The lowest state of Zr(NH2)2⁺ at the neutral's structure differs from the neutral's by more than one electron's orbital, so a spectrum's first strong band may be another's. Its own record has more doubts.", "ωB97M-V": 6.07, "PBE0-D3(BJ)": 6.08, "r²SCAN-D4": 6.1, "B2GP-PLYP-D3(BJ)": 6.09, "CCSD(T)": 6.26}, {"member": "Zr(NH2)3", "ωB97M-V": 5.79, "PBE0-D3(BJ)": 5.81, "r²SCAN-D4": 5.8, "B2GP-PLYP-D3(BJ)": 5.77, "CCSD(T)": 5.85}, {"member": "Zr(NH2)4", "ωB97M-V": 8.99, "PBE0-D3(BJ)": 8.48, "r²SCAN-D4": 8.14, "B2GP-PLYP-D3(BJ)": 8.85, "CCSD(T)": 8.99}], "agreement": {"margin": 0.05, "all methods": {"on_each_member's_sign": {"agree": 4, "disagree": 0}, "on_each_pair's_order": {"agree": 5, "disagree": 0, "too_close_to_tell": 1}}, "PBE0-D3(BJ) against ωB97M-V": {"on_each_member's_sign": {"agree": 4, "disagree": 0}, "on_each_pair's_order": {"agree": 5, "disagree": 0, "too_close_to_tell": 1}, "mean_difference": -0.163, "mean_absolute_difference_as_percent_of_the_mean_size": 2.6, "mean_absolute_difference_in_changes_between_members_as_percent_of_their_mean_size": 18.4}, "r²SCAN-D4 against ωB97M-V": {"on_each_member's_sign": {"agree": 4, "disagree": 0}, "on_each_pair's_order": {"agree": 5, "disagree": 0, "too_close_to_tell": 1}, "mean_difference": -0.25, "mean_absolute_difference_as_percent_of_the_mean_size": 4.0, "mean_absolute_difference_in_changes_between_members_as_percent_of_their_mean_size": 29.6}, "B2GP-PLYP-D3(BJ) against ωB97M-V": {"on_each_member's_sign": {"agree": 4, "disagree": 0}, "on_each_pair's_order": {"agree": 5, "disagree": 0, "too_close_to_tell": 1}, "mean_difference": -0.05, "mean_absolute_difference_as_percent_of_the_mean_size": 0.9, "mean_absolute_difference_in_changes_between_members_as_percent_of_their_mean_size": 5.4}, "CCSD(T) against ωB97M-V": {"on_each_member's_sign": {"agree": 4, "disagree": 0}, "on_each_pair's_order": {"agree": 5, "disagree": 0, "too_close_to_tell": 1}, "mean_difference": 0.102, "mean_absolute_difference_as_percent_of_the_mean_size": 1.5, "mean_absolute_difference_in_changes_between_members_as_percent_of_their_mean_size": 7.0}}}, {"quantity": "the adiabatic ionisation energy, in eV", "methods_and_checks": ["Single points in PySCF, in a triple-zeta basis with diffuse functions (quadruple zeta for CCSD(T)), on ωB97X-D3(BJ) structures, with a shared spin–orbit shift and, unless the value is vertical, zero-point energy. A member may never have been made. Each ion has the lowest form that any start reached. Other isomers weren't searched for, and may lie lower. The check that follows covers only the members that are marked as within it. On 23 measured adiabatic ionisation energies of transition metals' compounds (small oxides, carbonyls, Cp compounds and three monofluorides), ωB97M-V is off by a mean of 0.22 eV (2.9%), which passes the limit of 5% that was set beforehand, as do its trends."], "members": [{"member": "Zr(NH2)", "note": "The methods disagree on the spin of Zr(NH2): the quartet is lower in PBE0-D3(BJ) and r²SCAN-D4, by up to 0.06 eV. The relaxed Zr(NH2) is taken as the doublet in every method. In the reference determinant of B2GP-PLYP-D3(BJ), Zr(NH2) is a mixture of spins (⟨S²⟩ is 0.93, against 0.75 for a pure doublet), which makes B2GP-PLYP-D3(BJ) less sure.", "ωB97M-V": 6.07, "PBE0-D3(BJ)": 5.89, "r²SCAN-D4": 5.88, "B2GP-PLYP-D3(BJ)": 6.01, "CCSD(T)": 6.23}, {"member": "Zr(NH2)2", "note": "The methods disagree on the spin of Zr(NH2)2: the triplet is lower in PBE0-D3(BJ) and r²SCAN-D4, by up to 0.05 eV. The relaxed Zr(NH2)2 is taken as the singlet in every method. In ωB97M-V, Zr(NH2)2 is a mixture of spins (⟨S²⟩ is 0.58, against 0.00 for a pure singlet), and no energy is corrected for that.", "ωB97M-V": 5.98, "PBE0-D3(BJ)": 5.92, "r²SCAN-D4": 5.92, "B2GP-PLYP-D3(BJ)": 5.92, "CCSD(T)": 6.04}, {"member": "Zr(NH2)3", "ωB97M-V": 5.72, "PBE0-D3(BJ)": 5.72, "r²SCAN-D4": 5.75, "B2GP-PLYP-D3(BJ)": 5.74, "CCSD(T)": 5.82}, {"member": "Zr(NH2)4", "ωB97M-V": 8.14, "PBE0-D3(BJ)": 7.91, "r²SCAN-D4": 7.78, "B2GP-PLYP-D3(BJ)": 8.09, "CCSD(T)": 8.17}], "agreement": {"margin": 0.05, "all methods": {"on_each_member's_sign": {"agree": 4, "disagree": 0}, "on_each_pair's_order": {"agree": 5, "disagree": 0, "too_close_to_tell": 1}}, "PBE0-D3(BJ) against ωB97M-V": {"on_each_member's_sign": {"agree": 4, "disagree": 0}, "on_each_pair's_order": {"agree": 5, "disagree": 0, "too_close_to_tell": 1}, "mean_difference": -0.118, "mean_absolute_difference_as_percent_of_the_mean_size": 1.8, "mean_absolute_difference_in_changes_between_members_as_percent_of_their_mean_size": 11.0}, "r²SCAN-D4 against ωB97M-V": {"on_each_member's_sign": {"agree": 4, "disagree": 0}, "on_each_pair's_order": {"agree": 5, "disagree": 0, "too_close_to_tell": 1}, "mean_difference": -0.145, "mean_absolute_difference_as_percent_of_the_mean_size": 2.5, "mean_absolute_difference_in_changes_between_members_as_percent_of_their_mean_size": 17.7}, "B2GP-PLYP-D3(BJ) against ωB97M-V": {"on_each_member's_sign": {"agree": 4, "disagree": 0}, "on_each_pair's_order": {"agree": 6, "disagree": 0}, "mean_difference": -0.0375, "mean_absolute_difference_as_percent_of_the_mean_size": 0.7, "mean_absolute_difference_in_changes_between_members_as_percent_of_their_mean_size": 3.4}, "CCSD(T) against ωB97M-V": {"on_each_member's_sign": {"agree": 4, "disagree": 0}, "on_each_pair's_order": {"agree": 6, "disagree": 0}, "mean_difference": 0.0875, "mean_absolute_difference_as_percent_of_the_mean_size": 1.4, "mean_absolute_difference_in_changes_between_members_as_percent_of_their_mean_size": 5.9}}}, {"quantity": "the adiabatic electron affinity, in eV", "methods_and_checks": ["Single points in PySCF, in a triple-zeta basis with diffuse functions (quadruple zeta for CCSD(T)), on ωB97X-D3(BJ) structures, with a shared spin–orbit shift and, unless the value is vertical, zero-point energy. A member may never have been made. Each ion has the lowest form that any start reached. Other isomers weren't searched for, and may lie lower. The check that follows covers only the members that are marked as within it. On 36 measured adiabatic electron affinities of transition metals' compounds (mostly oxides and carbonyls, with only two halides), ωB97M-V is off by a mean of 0.20 eV (9.8%), which passes the limit of 12% that was set beforehand, as do its trends."], "members": [{"member": "Zr(NH2)", "note": "The methods disagree on the spin of Zr(NH2): the quartet is lower in PBE0-D3(BJ) and r²SCAN-D4, by up to 0.06 eV. The relaxed Zr(NH2) is taken as the doublet in every method. In the reference determinant of B2GP-PLYP-D3(BJ), Zr(NH2) is a mixture of spins (⟨S²⟩ is 0.93, against 0.75 for a pure doublet), which makes B2GP-PLYP-D3(BJ) less sure. Its own record has more doubts.", "ωB97M-V": 0.43, "PBE0-D3(BJ)": 0.58, "r²SCAN-D4": 0.58, "B2GP-PLYP-D3(BJ)": 0.4, "CCSD(T)": 0.45}, {"member": "Zr(NH2)2", "note": "The methods disagree on the spin of Zr(NH2)2: the triplet is lower in PBE0-D3(BJ) and r²SCAN-D4, by up to 0.05 eV. The relaxed Zr(NH2)2 is taken as the singlet in every method. In ωB97M-V, Zr(NH2)2 is a mixture of spins (⟨S²⟩ is 0.58, against 0.00 for a pure singlet), and no energy is corrected for that. Its own record has more doubts.", "ωB97M-V": 0.49, "PBE0-D3(BJ)": 0.45, "r²SCAN-D4": 0.4, "B2GP-PLYP-D3(BJ)": 0.51, "CCSD(T)": 0.62}, {"member": "Zr(NH2)3", "ωB97M-V": 0.08, "PBE0-D3(BJ)": 0.03, "r²SCAN-D4": -0.01, "B2GP-PLYP-D3(BJ)": 0.2, "CCSD(T)": 0.31}, {"member": "Zr(NH2)4", "note": "No form of Zr(NH2)4⁻ was found that holds its electron and lies less than 1 eV above Zr(NH2)4, in ωB97X-D3(BJ) and without zero-point energy."}], "agreement": {"margin": 0.05, "all methods": {"on_each_member's_sign": {"agree": 2, "disagree": 0, "too_close_to_tell": 1}, "on_each_pair's_order": {"agree": 2, "disagree": 1}}, "PBE0-D3(BJ) against ωB97M-V": {"on_each_member's_sign": {"agree": 2, "disagree": 0, "too_close_to_tell": 1}, "on_each_pair's_order": {"agree": 2, "disagree": 1}, "mean_difference": 0.02, "mean_absolute_difference_as_percent_of_the_mean_size": 24.0, "mean_absolute_difference_in_changes_between_members_as_percent_of_their_mean_size": 48.8}, "r²SCAN-D4 against ωB97M-V": {"on_each_member's_sign": {"agree": 2, "disagree": 0, "too_close_to_tell": 1}, "on_each_pair's_order": {"agree": 2, "disagree": 1}, "mean_difference": -0.01, "mean_absolute_difference_as_percent_of_the_mean_size": 33.0, "mean_absolute_difference_in_changes_between_members_as_percent_of_their_mean_size": 58.5}, "B2GP-PLYP-D3(BJ) against ωB97M-V": {"on_each_member's_sign": {"agree": 3, "disagree": 0}, "on_each_pair's_order": {"agree": 3, "disagree": 0}, "mean_difference": 0.0367, "mean_absolute_difference_as_percent_of_the_mean_size": 17.0, "mean_absolute_difference_in_changes_between_members_as_percent_of_their_mean_size": 36.6}, "CCSD(T) against ωB97M-V": {"on_each_member's_sign": {"agree": 3, "disagree": 0}, "on_each_pair's_order": {"agree": 3, "disagree": 0}, "mean_difference": 0.127, "mean_absolute_difference_as_percent_of_the_mean_size": 38.0, "mean_absolute_difference_in_changes_between_members_as_percent_of_their_mean_size": 51.2}}}, {"quantity": "the peak of the total cross section for ionisation by electrons, in Å²", "methods_and_checks": ["The binary-encounter-Bethe (BEB) model, on PySCF's Hartree–Fock orbitals with its threshold moved to DFT's ionisation energy, or on G₀W₀'s levels from ωB97X-D3(BJ). Both have core potentials beyond Ne. On 1 measured peak cross section of a transition metal's compound, BEB on Hartree–Fock's levels is off by 0.30 Å² (2.0%), but that is too few to judge."], "members": [{"member": "Zr(NH2)", "note": "The methods disagree on the spin of Zr(NH2): the quartet is lower in PBE0-D3(BJ) and r²SCAN-D4, by up to 0.06 eV. The relaxed Zr(NH2) is taken as the doublet in every method. In the reference determinant of B2GP-PLYP-D3(BJ), Zr(NH2) is a mixture of spins (⟨S²⟩ is 0.93, against 0.75 for a pure doublet), which makes B2GP-PLYP-D3(BJ) less sure.", "BEB on Hartree–Fock's levels": 9.0, "BEB on G₀W₀'s levels": 10.4}, {"member": "Zr(NH2)2", "note": "The methods disagree on the spin of Zr(NH2)2: the triplet is lower in PBE0-D3(BJ) and r²SCAN-D4, by up to 0.05 eV. The relaxed Zr(NH2)2 is taken as the singlet in every method. In ωB97M-V, Zr(NH2)2 is a mixture of spins (⟨S²⟩ is 0.58, against 0.00 for a pure singlet), and no energy is corrected for that.", "BEB on Hartree–Fock's levels": 11.2, "BEB on G₀W₀'s levels": 12.6}, {"member": "Zr(NH2)3", "BEB on Hartree–Fock's levels": 13.0, "BEB on G₀W₀'s levels": 14.9}, {"member": "Zr(NH2)4", "BEB on Hartree–Fock's levels": 15.2, "BEB on G₀W₀'s levels": 17.2}], "agreement": {"BEB on G₀W₀'s levels against BEB on Hartree–Fock's levels": {"on_each_member's_sign": {"agree": 4, "disagree": 0}, "on_each_pair's_order": {"agree": 6, "disagree": 0}, "mean_difference": 1.68, "mean_absolute_difference_as_percent_of_the_mean_size": 13.8, "mean_absolute_difference_in_changes_between_members_as_percent_of_their_mean_size": 11.3}}}, {"quantity": "the mean static electronic polarisability, in Å³", "methods_and_checks": ["ωB97M-V without its VV10 term, in PySCF, with all electrons in x2c-TZVPPall and diffuse functions. The polarisability is the electronic part alone, from the dipole in small static fields. The check that follows covers only the members that are marked as within it. On 16 measured polarisabilities (of hydrides, halides, three metallocenes and OsO4), ωB97M-V is off by a mean of 0.31 Å³ (3.6%), which passes the limit of 6% that was set beforehand, as do its trends."], "members": [{"member": "Zr(NH2)", "note": "The methods disagree on the spin of Zr(NH2): the quartet is lower in PBE0-D3(BJ) and r²SCAN-D4, by up to 0.06 eV. The relaxed Zr(NH2) is taken as the doublet in every method. In the reference determinant of B2GP-PLYP-D3(BJ), Zr(NH2) is a mixture of spins (⟨S²⟩ is 0.93, against 0.75 for a pure doublet), which makes B2GP-PLYP-D3(BJ) less sure.", "ωB97M-V": 18.6}, {"member": "Zr(NH2)2", "note": "The methods disagree on the spin of Zr(NH2)2: the triplet is lower in PBE0-D3(BJ) and r²SCAN-D4, by up to 0.05 eV. The relaxed Zr(NH2)2 is taken as the singlet in every method. In ωB97M-V, Zr(NH2)2 is a mixture of spins (⟨S²⟩ is 0.58, against 0.00 for a pure singlet), and no energy is corrected for that.", "ωB97M-V": 15.6}, {"member": "Zr(NH2)3", "ωB97M-V": 12.7}, {"member": "Zr(NH2)4", "ωB97M-V": 12.3}]}]}